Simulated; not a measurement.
{"formula": "ZrRhZn2", "space_group": "Pmmn", "property": "Bader charges", "method": {"name": "r²SCAN, with Bader's analysis of the density", "program": "our DFT code", "known_error": "In our tests on over 100 crystals, our DFT code's and VASP's mean charges of an element differed by 0.01 e in the median, and by about 0.3 e at most, in perchlorates, where our DFT code's match a calculation with all the electrons."}, "notes": ["A Bader charge is not an oxidation state: in a salt it's usually smaller, and in an alloy it also counts how the atoms share the space.", "Our own script averages the atoms' charges, and gives any maximum of the density on a bond between two like atoms of a non-metal or metalloid to those atoms.", "Electrons between the atoms, as in an electride, count as an atom's unless the density has a maximum there."], "structure": {"origin_choice": 2, "cell": {"a": 4.523, "b": 5.76, "c": 4.799}, "sites": [["Zr", "2a", 0.25, 0.25, 0.132], ["Rh", "2b", 0.25, 0.75, 0.1815], ["Zn", "4e", 0.25, 0.5114, 0.649]], "relaxed_in": "r²SCAN", "starting_structure": "a calculated one from the Alexandria database"}, "values": {"mean_charges_e": {"Zr": 1.57, "Rh": -1.2, "Zn": -0.19}, "mean_basin_volumes_Å3": {"Zr": 13.6, "Rh": 20.0, "Zn": 14.5}}, "ground_state": {"method": "r²SCAN", "program": "our DFT code", "energy_above_hull_meV_per_atom": 36, "magnetic_order": "none"}, "run_times": {"this_property": ["Our DFT code, r²SCAN single point with Bader charges (8 atoms, 672 k-points): 30 s on 4 vCPUs (AMD EPYC)."]}}